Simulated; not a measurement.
{"formula": "V6WGe", "space_group": "Pm-3", "property": "plasma frequency and Fermi velocity", "method": {"name": "r²SCAN", "program": "The DFT code and BoltzTraP2 26.3.1", "known_error": "In our tests on 28 metals, its plasma frequencies missed the measured ones by 13% in the median and were mostly too high, most of all in the magnets Fe and FeSn, at 1.7 and 2.6 times the measured."}, "notes": ["BoltzTraP2 interpolated the bands from 680 irreducible k-points. The sums over the Fermi surface are at 300 K, without spin–orbit coupling. The plasma frequency is Drude's, unscreened. All electrons are taken to have one mean free path λ, which isn't calculated. Correlations that make electrons heavier are left out."], "structure": {"cell": {"a": 4.787}, "sites": [["V", "6f", 0.2468, 0, 0.5], ["W", "1a", 0, 0, 0], ["Ge", "1b", 0.5, 0.5, 0.5]], "relaxed_in": "r²SCAN", "starting_structure": "a calculated one from the Alexandria database"}, "values": {"plasma_frequency_eV": 2.26, "rms_fermi_velocity_1e5_m_per_s": 2.01, "resistivity_times_mean_free_path_1e-16_ohm_m2": 20.3}, "ground_state": {"method": "r²SCAN", "program": "dft", "energy_above_hull_meV_per_atom": 37, "magnetic_order": "none"}, "notes_on_the_results": {"notes": ["On their own k-mesh, these sums have 0.66 states per eV and atom at the Fermi level."]}, "run_times": {"this_property": ["r²SCAN single point with band energies, 2 runs (8 atoms, 432 k-points): 9 s (bands at 48 k-points) and 11 s (bands at 121 k-points) on 4 vCPUs (AMD EPYC).", "r²SCAN single point with band energies, 5 runs (8 atoms, 432 k-points): from 7 s (bands at 292 k-points) to 11 s (bands at 320 k-points) on 16 vCPUs (AMD EPYC), summing to 46 s.", "BoltzTraP2, band interpolation and Boltzmann transport, 4 runs (8 atoms, 8 bands): from 4 s (48 irreducible k-points) to 12 s (680 irreducible k-points) on 4 vCPUs (Intel Xeon), summing to 25 s.", "Together these used 15 vCPU-minutes."]}}